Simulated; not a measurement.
{"material": "ScPt₃ on AlGaSb₂(110)", "family": "metallic compounds on III–V and II–VI semiconductors", "design": {"semiconductor": "AlGaSb2", "face": "(110)", "contact": "ScPt3"}, "name": "ScPt₃ on AlGaSb₂(110)", "semiconductor": "AlGaSb2", "semiconductor_face": "(110)", "contact": "ScPt3", "contact_structure": "relaxed from COD 1523300", "contact_space_group": "Pm-3m", "spin": "none, so any magnetic order is left out", "terminating_element": null, "segregated_element": null, "method": "Periodic cells of alternating semiconductor and contact, each with two interfaces and its own orientation of the contact, which takes the strain. The learned potential PET-MAD chose each cell's endings and arrangement. Our DFT code then relaxed all but the semiconductor's middle in r²SCAN (PAW, 480 eV). A barrier joins r²SCAN's Fermi level to the bulk's HSE06 band edges through the electrostatic potential in that middle, with spin–orbit coupling in the valence edge. It and the interface energy are means of the cell's two interfaces. The interface energy is against the bulk semiconductor and the strained contact, whose strain energy is the learned potential's, at the chemical potentials given, which are in the middle of any range that is left free, and against the pure element for any added atoms. That with no reservoir has each cell at the potentials that favour it least, of those that the two crystals allow with the difference between the two mixed elements held as given. A relaxation has settled once its forces are under 0.12 eV/Å and the next step promises under 0.03 eV, or once they are under 0.35 eV/Å and two steps have gained under 0.03 eV.", "check_against_measurements": {"summary": "This method failed its comparison with measurements on such contacts. Against 47 published barriers of cleanly laid contacts on III–V crystals, nearly all pure metals and two on an antimony-covered face, it was 0.30 eV off (root mean square), and 0.19 eV too low on average. The difference between two contacts on one crystal was 0.22 eV off, which is worse than the 0.17 eV of predicting none, though the difference between two semiconductors under one metal did beat that. These compounds, the ordered alloys and interface energies are unchecked. So these values are this method's, and aren't known to be a real contact's.", "properties": {}}, "notes": ["every interface is clean and at 0 K; the search lets the outer 3 to 4 Å of each crystal mix, which for a reactive metal can take up most or all of the contact, as that may be only 11 Å thick", "the search is short and can miss the lowest arrangement, and the barriers have no image lowering or band bending", "the k-mesh is shifted to leave out the zone's centre, so states at a band's very edge aren't sampled; a negative barrier means that the Fermi level lies in the band, and its size is rough", "VASP supplied the band edges' small steps from the k-mesh to the true extrema, and the spin–orbit shift", "the two mixed elements' chemical potentials differ as the energies of formation of AlSb and GaSb do, or as nearly as the contact allows", "AlGaSb₂ is an ordered crystal, which stands for the alloy with equal parts", "a parent compound's calculated gap is 0.2 to 0.4 eV too narrow, so this crystal's is probably narrower than the real alloy's"], "caution": "Some of these results are doubtful; see the notes after them.", "electron_barrier_eV": 0.45, "hole_barrier_eV": 0.39, "hse06_band_gap_eV": 0.85, "interface_energy_J_per_m2": 0.35, "interface_energy_with_no_reservoir_J_per_m2": 0.51, "values_are": "means over the cells", "cells_without_a_result": 0, "barrier_standard_error_eV": 0.14, "barrier_standard_error_is": "from the 0.14 eV by which such a contact's cells usually scatter", "chemical_potentials_against_the_elements_eV": {"Al": -0.3, "Ga": -0.23, "Sb": -0.23, "Sc": -2.26, "Pt": -0.75}, "cells": [{"contact_face": "(210)", "contact_strains_percent": [3.1, -2.0], "area_angstrom2": 107.2, "formula": "Al30Ga25Pt65Sb52Sc21", "electron_barrier_eV": 0.45, "hole_barrier_eV": 0.39, "interface_energy_J_per_m2": 0.35, "k_mesh": [4, 2, 1], "largest_force_eV_per_angstrom": 0.102, "relaxation_settled": true, "thickest_mixed_layer_angstrom": 2.5, "contact_atoms": 86, "contact_atoms_over_3.6_angstrom_from_the_semiconductors": 42, "structure_from_the_learned_potential": {"lattice_angstrom": [[8.716, 0.0, 0.0], [0.0, 12.304, 0.0], [3.639, -6.078, 40.657]], "species": ["Sc", "Sc", "Sc", "Pt", "Pt", "Pt", "Pt", "Pt", "Pt", "Pt", "Pt", "Pt", "Sc", "Sc", "Sc", "Pt", "Pt", "Al", "Al", "Pt", "Pt", "Pt", "Al", "Pt", "Al", "Pt", "Al", "Sb", "Sb", "Pt", "Sb", "Sb", "Sb", "Sb", "Sb", "Sb", "Ga", "Ga", "Ga", "Ga", "Al", "Al", "Al", "Sb", "Sb", "Al", "Sb", "Sb", "Sb", "Sb", "Sb", "Ga", "Sb", "Ga", "Ga", "Ga", "Sb", "Al", "Sb", "Al", "Sb", "Al", "Sb", "Al", "Ga", "Sb", "Ga", "Sb", "Ga", "Sb", "Ga", "Sb", "Sb", "Al", "Sb", "Al", "Sb", "Al", "Sb", "Al", "Ga", "Sb", "Ga", "Sb", "Ga", "Sb", "Ga", "Sb", "Sb", "Al", "Sb", "Al", "Sb", "Al", "Sb", "Al", "Ga", "Sb", "Ga", "Sb", "Ga", "Sb", "Ga", "Sb", "Al", "Sb", "Sb", "Al", "Al", "Al", "Sb", "Sb", "Ga", "Ga", "Sb", "Sb", "Sb", "Ga", "Sb", "Sb", "Sb", "Pt", "Sb", "Ga", "Pt", "Pt", "Sb", "Al", "Al", "Al", "Pt", "Ga", "Al", "Pt", "Pt", "Sc", "Sc", "Sc", "Al", "Pt", "Pt", "Pt", "Pt", "Pt", "Pt", "Pt", "Pt", "Pt", "Sc", "Sc", "Sc", "Pt", "Pt", "Pt", "Pt", "Pt", "Pt", "Sc", "Pt", "Sc", "Pt", "Sc", "Pt", "Pt", "Pt", "Pt", "Pt", "Pt", "Pt", "Sc", "Pt", "Sc", "Pt", "Sc", "Pt", "Pt", "Pt", "Pt", "Pt", "Pt", "Pt", "Sc", "Pt", "Sc", "Pt", "Sc", "Pt", "Pt", "Pt", "Pt", "Pt", "Pt", "Pt"], "cartesian_positions_angstrom": [[7.164, 2.674, -18.062], [7.229, 10.68, -18.07], [7.214, 6.619, -17.943], [2.876, 4.568, -17.948], [2.876, 0.458, -17.929], [2.856, 8.696, -17.89], [1.16, 6.636, -17.145], [5.547, 0.55, -17.097], [5.486, 8.712, -17.03], [5.469, 4.535, -17.037], [1.027, 2.49, -16.96], [1.093, 10.612, -16.899], [3.787, 10.688, -16.23], [3.761, 2.541, -16.187], [3.667, 6.837, -16.105], [8.138, 4.543, -16.165], [8.1, 8.551, -16.097], [7.821, 0.827, -15.974], [1.712, 0.476, -15.766], [6.591, 10.88, -15.432], [2.092, 4.618, -15.348], [6.336, 6.472, -15.288], [0.29, 6.587, -14.815], [1.827, 8.658, -14.795], [5.332, 0.493, -14.562], [6.462, 2.667, -14.745], [6.087, 8.714, -14.451], [4.553, 4.654, -14.184], [0.243, 10.928, -14.198], [3.092, 0.067, -13.811], [0.193, 3.846, -13.683], [3.822, 9.869, -13.374], [2.062, 7.593, -12.27], [2.052, 1.87, -12.138], [6.596, 1.655, -12.168], [6.512, 7.668, -11.977], [8.57, 5.988, -11.983], [4.325, 6.145, -11.955], [0.076, 0.129, -11.868], [4.383, 0.212, -11.668], [2.152, 9.195, -9.987], [6.551, 3.135, -9.87], [6.534, 9.238, -9.823], [8.72, 10.77, -9.818], [4.356, 4.638, -9.778], [2.215, 3.085, -9.767], [0.035, 4.627, -9.717], [4.339, 10.754, -9.716], [2.182, 7.739, -7.698], [6.543, 1.557, -7.688], [6.537, 7.711, -7.635], [0.0, 12.304, -7.624], [2.183, 1.524, -7.622], [4.35, 6.183, -7.606], [4.368, 12.319, -7.582], [0.01, 6.203, -7.581], [8.716, 10.772, -5.448], [6.537, 9.228, -5.448], [8.716, 4.62, -5.448], [6.537, 3.076, -5.448], [4.358, 10.772, -5.448], [2.179, 9.228, -5.448], [4.358, 4.62, -5.448], [2.179, 3.076, -5.448], [8.716, 0.0, -3.269], [6.537, 7.684, -3.269], [8.716, 6.152, -3.269], [6.537, 1.532, -3.269], [4.358, 0.0, -3.269], [2.179, 7.684, -3.269], [4.358, 6.152, -3.269], [2.179, 1.532, -3.269], [8.716, 10.772, -1.09], [6.537, 9.228, -1.09], [8.716, 4.62, -1.09], [6.537, 3.076, -1.09], [4.358, 10.772, -1.09], [2.179, 9.228, -1.09], [4.358, 4.62, -1.09], [2.179, 3.076, -1.09], [8.716, 0.0, 1.09], [6.537, 7.684, 1.09], [8.716, 6.152, 1.09], [6.537, 1.532, 1.09], [4.358, 0.0, 1.09], [2.179, 7.684, 1.09], [4.358, 6.152, 1.09], [2.179, 1.532, 1.09], [8.716, 10.772, 3.269], [6.537, 9.228, 3.269], [8.716, 4.62, 3.269], [6.537, 3.076, 3.269], [4.358, 10.772, 3.269], [2.179, 9.228, 3.269], [4.358, 4.62, 3.269], [2.179, 3.076, 3.269], [8.716, 0.0, 5.448], [6.537, 7.684, 5.448], [8.716, 6.152, 5.448], [6.537, 1.532, 5.448], [4.358, 0.0, 5.448], [2.179, 7.684, 5.448], [4.358, 6.152, 5.448], [2.179, 1.532, 5.448], [2.237, 9.338, 7.474], [4.367, 4.491, 7.576], [8.702, 10.757, 7.58], [6.457, 9.309, 7.58], [6.583, 3.048, 7.684], [2.124, 2.993, 7.684], [4.357, 10.925, 7.724], [0.01, 4.677, 7.76], [0.136, 0.212, 9.547], [4.646, 6.142, 9.594], [2.403, 7.598, 9.609], [2.704, 1.344, 9.798], [6.553, 7.95, 9.871], [8.716, 6.315, 9.97], [6.823, 1.778, 10.116], [3.391, 10.142, 10.501], [1.752, 3.589, 11.307], [1.49, 11.742, 11.423], [5.662, 4.692, 11.892], [5.172, 0.482, 11.93], [1.798, 6.522, 11.982], [7.916, 3.168, 12.166], [8.522, 9.908, 12.233], [5.848, 8.91, 12.427], [8.208, 5.743, 12.532], [8.273, 0.609, 12.736], [3.975, 10.792, 12.888], [3.81, 2.721, 13.067], [3.886, 6.656, 13.336], [6.572, 11.166, 13.556], [6.326, 6.766, 13.68], [2.048, 8.83, 13.758], [2.174, 0.488, 13.881], [1.828, 4.539, 14.005], [6.335, 2.589, 14.026], [4.794, 0.664, 14.559], [4.681, 4.588, 14.575], [0.143, 2.367, 14.673], [0.364, 6.722, 14.641], [4.64, 8.784, 14.649], [0.374, 10.844, 14.719], [2.901, 2.586, 15.544], [2.982, 10.818, 15.545], [2.91, 6.686, 15.614], [7.321, 8.777, 15.488], [7.36, 4.792, 15.633], [7.331, 0.444, 15.78], [5.568, 6.729, 16.438], [1.22, 8.771, 16.429], [5.586, 10.796, 16.428], [1.251, 0.542, 16.481], [5.637, 2.635, 16.462], [1.21, 4.639, 16.537], [3.841, 8.755, 17.387], [8.202, 6.744, 17.307], [3.877, 0.553, 17.344], [8.205, 10.781, 17.392], [3.873, 4.664, 17.348], [8.216, 2.616, 17.388], [2.103, 6.721, 18.277], [6.466, 8.756, 18.223], [2.122, 10.813, 18.246], [6.458, 0.559, 18.29], [2.13, 2.605, 18.248], [6.468, 4.684, 18.24], [0.379, 8.756, 19.15], [4.73, 6.712, 19.162], [0.36, 0.564, 19.158], [4.734, 10.802, 19.13], [0.363, 4.662, 19.176], [4.736, 2.622, 19.132], [7.353, 6.717, 20.013], [3.001, 8.754, 20.041], [7.338, 10.794, 20.046], [2.991, 0.565, 20.008], [7.344, 2.624, 20.055], [3.009, 4.67, 20.024], [5.59, 8.75, 20.953], [1.259, 6.718, 20.914], [5.623, 0.551, 20.886], [1.235, 10.839, 20.908], [5.581, 4.665, 20.963], [1.255, 2.602, 20.913], [3.813, 6.686, 21.95], [8.206, 8.749, 21.834], [3.879, 10.816, 21.79], [8.226, 0.571, 21.87], [3.887, 2.592, 21.802], [8.222, 4.668, 21.827]]}, "structure_relaxed_in_r2scan": {"lattice_angstrom": [[8.716, 0.0, 0.0], [0.0, 12.304, 0.0], [3.663, -6.064, 40.644]], "species": ["Sc", "Sc", "Sc", "Pt", "Pt", "Pt", "Pt", "Pt", "Pt", "Pt", "Pt", "Pt", "Sc", "Sc", "Sc", "Pt", "Pt", "Al", "Al", "Pt", "Pt", "Pt", "Al", "Pt", "Al", "Pt", "Al", "Sb", "Sb", "Pt", "Sb", "Sb", "Sb", "Sb", "Sb", "Sb", "Ga", "Ga", "Ga", "Ga", "Al", "Al", "Al", "Sb", "Sb", "Al", "Sb", "Sb", "Sb", "Sb", "Sb", "Ga", "Sb", "Ga", "Ga", "Ga", "Sb", "Al", "Sb", "Al", "Sb", "Al", "Sb", "Al", "Ga", "Sb", "Ga", "Sb", "Ga", "Sb", "Ga", "Sb", "Sb", "Al", "Sb", "Al", "Sb", "Al", "Sb", "Al", "Ga", "Sb", "Ga", "Sb", "Ga", "Sb", "Ga", "Sb", "Sb", "Al", "Sb", "Al", "Sb", "Al", "Sb", "Al", "Ga", "Sb", "Ga", "Sb", "Ga", "Sb", "Ga", "Sb", "Al", "Sb", "Sb", "Al", "Al", "Al", "Sb", "Sb", "Ga", "Ga", "Sb", "Sb", "Sb", "Ga", "Sb", "Sb", "Sb", "Pt", "Sb", "Ga", "Pt", "Pt", "Sb", "Al", "Al", "Al", "Pt", "Ga", "Al", "Pt", "Pt", "Sc", "Sc", "Sc", "Al", "Pt", "Pt", "Pt", "Pt", "Pt", "Pt", "Pt", "Pt", "Pt", "Sc", "Sc", "Sc", "Pt", "Pt", "Pt", "Pt", "Pt", "Pt", "Sc", "Pt", "Sc", "Pt", "Sc", "Pt", "Pt", "Pt", "Pt", "Pt", "Pt", "Pt", "Sc", "Pt", "Sc", "Pt", "Sc", "Pt", "Pt", "Pt", "Pt", "Pt", "Pt", "Pt", "Sc", "Pt", "Sc", "Pt", "Sc", "Pt", "Pt", "Pt", "Pt", "Pt", "Pt", "Pt"], "cartesian_positions_angstrom": [[7.16, 2.667, -18.07], [7.203, 10.674, -18.079], [7.213, 6.624, -17.96], [2.868, 4.584, -17.939], [2.858, 0.468, -17.942], [2.852, 8.703, -17.897], [1.173, 6.641, -17.159], [5.508, 0.544, -17.097], [5.494, 8.711, -17.033], [5.46, 4.538, -17.009], [1.038, 2.498, -16.959], [1.068, 10.624, -16.92], [3.778, 10.683, -16.22], [3.739, 2.544, -16.201], [3.673, 6.835, -16.157], [8.137, 4.537, -16.164], [8.101, 8.554, -16.145], [7.832, 0.778, -16.057], [1.708, 0.461, -15.776], [6.626, 10.902, -15.417], [2.086, 4.639, -15.34], [6.349, 6.488, -15.27], [0.289, 6.602, -14.861], [1.866, 8.673, -14.805], [5.29, 0.473, -14.591], [6.398, 2.641, -14.853], [6.092, 8.736, -14.468], [4.573, 4.672, -14.23], [0.258, 10.902, -14.166], [3.05, 0.05, -13.79], [0.189, 3.901, -13.652], [3.853, 9.89, -13.329], [2.029, 7.591, -12.27], [2.056, 1.854, -12.064], [6.593, 1.656, -12.227], [6.53, 7.627, -12.002], [8.605, 5.962, -11.928], [4.313, 6.158, -11.956], [0.057, 0.118, -11.885], [4.338, 0.289, -11.635], [2.163, 9.185, -9.992], [6.541, 3.117, -9.887], [6.552, 9.221, -9.834], [8.726, 10.77, -9.818], [4.348, 4.64, -9.778], [2.202, 3.09, -9.717], [0.016, 4.619, -9.668], [4.358, 10.745, -9.75], [2.18, 7.726, -7.693], [6.536, 1.54, -7.688], [6.536, 7.704, -7.629], [-0.004, 12.295, -7.627], [2.19, 1.497, -7.599], [4.354, 6.181, -7.609], [4.376, 12.29, -7.597], [0.005, 6.203, -7.566], [8.716, 10.772, -5.448], [6.537, 9.228, -5.448], [8.716, 4.62, -5.448], [6.537, 3.076, -5.448], [4.358, 10.772, -5.448], [2.179, 9.228, -5.448], [4.358, 4.62, -5.448], [2.179, 3.076, -5.448], [8.716, 0.0, -3.269], [6.537, 7.684, -3.269], [8.716, 6.152, -3.269], [6.537, 1.532, -3.269], [4.358, 0.0, -3.269], [2.179, 7.684, -3.269], [4.358, 6.152, -3.269], [2.179, 1.532, -3.269], [8.716, 10.772, -1.09], [6.537, 9.228, -1.09], [8.716, 4.62, -1.09], [6.537, 3.076, -1.09], [4.358, 10.772, -1.09], [2.179, 9.228, -1.09], [4.358, 4.62, -1.09], [2.179, 3.076, -1.09], [8.716, 0.0, 1.09], [6.537, 7.684, 1.09], [8.716, 6.152, 1.09], [6.537, 1.532, 1.09], [4.358, 0.0, 1.09], [2.179, 7.684, 1.09], [4.358, 6.152, 1.09], [2.179, 1.532, 1.09], [8.716, 10.772, 3.269], [6.537, 9.228, 3.269], [8.716, 4.62, 3.269], [6.537, 3.076, 3.269], [4.358, 10.772, 3.269], [2.179, 9.228, 3.269], [4.358, 4.62, 3.269], [2.179, 3.076, 3.269], [8.716, 0.0, 5.448], [6.537, 7.684, 5.448], [8.716, 6.152, 5.448], [6.537, 1.532, 5.448], [4.358, 0.0, 5.448], [2.179, 7.684, 5.448], [4.358, 6.152, 5.448], [2.179, 1.532, 5.448], [2.229, 9.288, 7.525], [4.354, 4.48, 7.551], [8.707, 10.73, 7.564], [6.462, 9.278, 7.582], [6.579, 3.039, 7.692], [2.094, 2.987, 7.698], [4.361, 10.898, 7.722], [0.001, 4.698, 7.768], [0.134, 0.167, 9.537], [4.695, 6.088, 9.575], [2.473, 7.536, 9.686], [2.647, 1.3, 9.766], [6.548, 7.929, 9.873], [8.708, 6.298, 10.01], [6.807, 1.7, 10.093], [3.356, 10.142, 10.52], [1.742, 3.575, 11.26], [1.458, 11.747, 11.477], [5.623, 4.666, 11.904], [5.26, 0.405, 11.952], [1.692, 6.662, 12.08], [7.899, 3.15, 12.088], [8.505, 9.894, 12.232], [5.806, 8.92, 12.421], [8.176, 5.648, 12.578], [8.255, 0.632, 12.77], [3.92, 10.81, 12.918], [3.813, 2.741, 13.085], [3.886, 6.696, 13.338], [6.569, 11.138, 13.572], [6.328, 6.797, 13.675], [2.031, 8.841, 13.822], [2.134, 0.536, 13.907], [1.869, 4.574, 13.99], [6.363, 2.63, 14.009], [4.794, 0.719, 14.508], [4.677, 4.612, 14.601], [0.147, 2.419, 14.653], [0.348, 6.741, 14.647], [4.653, 8.813, 14.676], [0.355, 10.874, 14.722], [2.903, 2.605, 15.556], [2.971, 10.84, 15.546], [2.911, 6.718, 15.601], [7.314, 8.792, 15.534], [7.354, 4.791, 15.671], [7.332, 0.488, 15.758], [5.573, 6.746, 16.442], [1.222, 8.794, 16.447], [5.589, 10.831, 16.404], [1.238, 0.579, 16.485], [5.625, 2.656, 16.455], [1.221, 4.647, 16.522], [3.848, 8.774, 17.393], [8.206, 6.758, 17.3], [3.869, 0.574, 17.352], [8.205, 10.804, 17.391], [3.866, 4.689, 17.364], [8.212, 2.637, 17.386], [2.098, 6.735, 18.265], [6.463, 8.778, 18.224], [2.126, 10.837, 18.243], [6.463, 0.579, 18.261], [2.133, 2.624, 18.246], [6.464, 4.694, 18.239], [0.376, 8.776, 19.143], [4.723, 6.732, 19.166], [0.372, 0.581, 19.154], [4.742, 10.829, 19.126], [0.368, 4.678, 19.161], [4.738, 2.632, 19.125], [7.358, 6.737, 20.0], [3.009, 8.772, 20.034], [7.343, 10.81, 20.041], [3.004, 0.572, 20.006], [7.347, 2.637, 20.049], [3.008, 4.684, 20.022], [5.594, 8.762, 20.927], [1.26, 6.743, 20.905], [5.633, 0.573, 20.866], [1.239, 10.852, 20.905], [5.587, 4.676, 20.942], [1.259, 2.613, 20.893], [3.802, 6.701, 21.955], [8.218, 8.771, 21.833], [3.891, 10.82, 21.796], [8.251, 0.582, 21.856], [3.896, 2.6, 21.782], [8.235, 4.688, 21.82]]}}], "notes_on_the_results": {"notes": ["in its cell the two crystals have mixed, so the interface isn't abrupt: the barrier there is that of the mixed layer found, and not of the contact's own crystal and face, and the interface energy includes the heat of that reaction, as far as this thin cell and short search let it go", "the search could add or remove atoms at the chemical potentials given, as if from a reservoir, and the interface energy includes what that gained; had the two crystals been their only source, with pure elements left over or the alloy's proportions shifted, the same cells would give 0.51 J/m², or less if those elements reacted in turn"]}, "run_times": ["structure search with the learned potential PET-MAD, 2 runs (150 to 193 atoms): 926 to 1,153 s each on 16 vCPUs (AMD EPYC).", "r²SCAN relaxation in our DFT code (193 atoms): 162 s on 60 vCPUs (Intel Xeon).", "r²SCAN single point in our DFT code (193 atoms): 700 s on 60 vCPUs (AMD EPYC)."]}